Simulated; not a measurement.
{"formula": "TiV2Ir", "space_group": "Ama2", "property": "electric field gradients and quadrupole couplings", "method": {"name": "r²SCAN", "program": "dft", "known_error": "These runs use the DFT code's usual PAW data, as the ground state did."}, "notes": ["The gradients are for atoms at rest. Vzz is the tensor's principal value of largest size. A coupling is the size of eQVzz/h, for the isotope's tabulated quadrupole moment Q (Stone, IAEA, INDC(NDS)-0833, 2021). A site's number counts its element's sites in the structure's order.", "Spin–orbit coupling is left out, which can move the gradients at and beside Ir. In our tests it moved some heavy elements' by next to nothing, and Bi's in Bi₂Se₃ by over half.", "The gradients are those of the magnetic state, whose order, uneven filling of the orbitals or slight distortion can give a site a gradient or an asymmetry that the structure's symmetry forbids. Where it makes a site's atoms differ, the largest is given. An NQR line leaves out the hyperfine field of that order, which would split it."], "caution": "Some of these results are doubtful; see the notes after them.", "structure": {"cell": {"a": 4.813, "b": 6.847, "c": 6.855}, "sites": [["Ti", "4b", 0.25, 0.1253, 0], ["V", "4a", 0, 0, 0.3724], ["V", "4b", 0.25, 0.3733, 0.2485], ["Ir", "4b", 0.25, 0.2461, 0.6238]], "relaxed_in": "r²SCAN", "starting_structure": "a calculated one from the Open Quantum Materials Database"}, "values": {"sites": {"Ti": {"Vzz_1e21_V_per_m2": 4.08, "asymmetry": 0.07, "isotope": "49Ti", "quadrupole_coupling_size_MHz": 24.4, "highest_NQR_line_MHz": 5.22}, "V1": {"Vzz_1e21_V_per_m2": 1.24, "asymmetry": 0.14, "isotope": "51V", "quadrupole_coupling_size_MHz": 1.56, "highest_NQR_line_MHz": 0.333}, "V2": {"Vzz_1e21_V_per_m2": 2.97, "asymmetry": 0.19, "isotope": "51V", "quadrupole_coupling_size_MHz": 3.73, "highest_NQR_line_MHz": 0.797}, "Ir": {"Vzz_1e21_V_per_m2": 2.72, "asymmetry": 0.17, "Vzz_axis": "at 64° to its shortest bond (to V)", "isotope": "191Ir", "quadrupole_coupling_size_MHz": 53.6, "highest_NQR_line_MHz": 26.9}}}, "ground_state": {"method": "r²SCAN", "program": "dft", "energy_above_hull_meV_per_atom": 42, "magnetic_order": "antiferromagnetic"}, "notes_on_the_results": {"notes": ["At Ir, a coarser mesh of k-points changes the gradient by 6%.", "By Löwdin's projections in the DFT code, Ir's d orbitals hold 7.90 electrons, and dxy + dx²−y² − (dxz + dyz)/2 − dz² is −0.01, with z along the axis of Vzz. These counts move charge from anions to cations, so they compare only between sites with like neighbours, and to about 0.03 electron. A positive imbalance makes Vzz more positive, but uneven p orbitals, which aren't counted, often outweigh it.", "The gradient at Ir is less sure than the known error says.", "At Ti, V1 and V2, a coarser mesh of k-points may change the gradient by up to a quarter, or by 0.04 × 10²¹ V/m² where it is small.", "The remaining notes are on the crystal's structure and ground state.", "DFT often gives a metal weak moments that the real one lacks, so this one's may not be real."]}, "run_times": {"this_property": ["r²SCAN single point with electric field gradients (16 atoms, 840 k-points, spin-polarised): 3.1 min on 16 vCPUs (Intel Xeon).", "r²SCAN single point with electric field gradients on a coarser k-mesh as a check (16 atoms, 350 k-points, spin-polarised): 2.8 min on 4 vCPUs (Intel Xeon).", "r²SCAN single point (16 atoms, 350 k-points, spin-polarised): 73 s on 16 vCPUs (AMD EPYC).", "Together these used 80 vCPU-minutes."]}}